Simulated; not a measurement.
{"formula": "C13H22B2N2Zn", "space_group": "P-1", "property": "band gap", "method": {"name": "HSE06, without phonons or spin–orbit coupling, but for the values that name the coupling", "program": "dft"}, "notes": ["Coordinates of k are in the reciprocal axes of the conventional cell."], "structure": {"cell": {"a": 5.116, "b": 10.741, "c": 12.711, "alpha": 93.07, "beta": 90.66, "gamma": 94.55}, "sites": [["N", "2i", 0.2287, 0.2599, 0.1271], ["N", "2i", 0.2366, 0.256, 0.3921], ["H", "2i", 0.051, 0.0841, 0.4198], ["H", "2i", 0.1015, 0.4632, 0.8129], ["H", "2i", 0.0644, 0.0821, 0.0881], ["H", "2i", 0.139, 0.4621, 0.6525], ["H", "2i", 0.1575, 0.4612, 0.2765], ["H", "2i", 0.0892, 0.7319, 0.3399], ["H", "2i", 0.1135, 0.9825, 0.7516], ["H", "2i", 0.0956, 0.7238, 0.1325], ["H", "2i", 0.2279, 0.6132, 0.7422], ["H", "2i", 0.2406, 0.8361, 0.6666], ["H", "2i", 0.2194, 0.8827, 0.1469], ["H", "2i", 0.2456, 0.8389, 0.8271], ["H", "2i", 0.2229, 0.8893, 0.3379], ["H", "2i", 0.2484, 0.5971, 0.4738], ["H", "2i", 0.2811, 0.5836, -0.0041], ["H", "2i", 0.3293, 0.0504, 0.5766], ["H", "2i", 0.3414, 0.0503, 0.9303], ["H", "2i", 0.3864, 0.1824, 0.7569], ["H", "2i", 0.4962, 0.9436, 0.7498], ["H", "2i", 0.416, 0.4364, 0.153], ["H", "2i", 0.4489, 0.4254, 0.3767], ["H", "2i", 0.4712, 0.6627, 0.2384], ["Zn", "2i", 0.0051, 0.2747, 0.2607], ["B", "2i", 0.0727, 0.5165, 0.7325], ["B", "2i", 0.2694, 0.9027, 0.7492], ["C", "2i", 0.2066, 0.1528, 0.4473], ["C", "2i", 0.21, 0.1541, 0.0653], ["C", "2i", 0.275, 0.7863, 0.14], ["C", "2i", 0.2717, 0.792, 0.3395], ["C", "2i", 0.3627, 0.1345, 0.5334], ["C", "2i", 0.3655, 0.1368, 0.9787], ["C", "2i", 0.4035, 0.6696, 0.4935], ["C", "2i", 0.4069, 0.3516, 0.1025], ["C", "2i", 0.4259, 0.6599, 0.9817], ["C", "2i", 0.4286, 0.3431, 0.4223], ["C", "2i", 0.4262, 0.7607, 0.2403], ["C", "2i", 0.435, 0.7757, 0.4352], ["C", "2i", 0.4431, 0.7695, 0.0458]], "relaxed_in": "r²SCAN+rVV10", "starting_structure": "a measured one from the Crystallography Open Database"}, "values": {"band_gap_eV": 5.04, "gap_type": "indirect", "valence_top_at": "zone-boundary point k = (0.5, 0, 0)", "conduction_bottom_at": "Γ", "least_direct_gap_eV": 5.11, "least_direct_gap_at": "Γ", "band_gap_with_spin_orbit_eV": 5.04}, "ground_state": {"method": "r²SCAN+rVV10", "program": "dft", "energy_above_hull_meV_per_atom": 253, "band_gap_eV": 4.24, "magnetic_order": "none"}, "notes_on_the_results": {"notes": ["Spin–orbit coupling doesn't change the gap in r²SCAN on this structure, and so is taken not to change HSE06's.", "The remaining notes are on the crystal's structure and ground state.", "Its volume ends 6% smaller than in the measured structure from which it began. The calculation leaves out thermal and zero-point expansion."], "on_the_method": {"known_error": "In our tests on crystals other than halides to which it gave 4 to 6 eV, HSE06 missed 14 measured band gaps by 0.4 eV on average, nearly always too narrow, and 28 edges of absorption by as much, either way."}}, "run_times": {"this_property": ["HSE06 single point with band energies (80 atoms, 8 k-points, bands at 4 k-points): 39 s on 32 vCPUs (AMD EPYC).", "r²SCAN single point, 2 runs (80 atoms): 13 s (16 k-points) and 29 s (64 k-points) on 16 vCPUs (AMD EPYC).", "r²SCAN single point with band energies, 2 runs (80 atoms, 16 k-points): 29 s (bands at 45 k-points) and 31 s (bands at 60 k-points) on 16 vCPUs (AMD EPYC).", "r²SCAN+SOC single point with band energies (80 atoms, 16 k-points, with a search for the band edges over many further k-points): 35 s on 16 vCPUs (AMD EPYC).", "Together these used 57 vCPU-minutes.", "Of these, the runs added for a study of the band edges with spin–orbit coupling (methods run: r²SCAN, r²SCAN+SOC) used 37 vCPU-minutes.", "A calculation may also rest on runs that weren't added for it."]}}